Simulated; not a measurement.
{"material": "amorphous SiO₂/largely crystalline HfO₂ with an oxide layer of 75% V and 25% Nb", "family": "dipole layers between amorphous silica and largely crystalline hafnia", "design": {"dopant": "V", "codopant": "Nb", "share": 25}, "added_cations_1e14_per_cm2": {"Nb": 1.81, "V": 5.44}, "method": "Learned potentials made this structure. NEP89 quenched the two films, and PET-MAD relaxed them, and then, with every mass set to 25 u, melted the middle of the stack at 5000 K, held it at 3200 K for 4.5 ps, cooled it to 1400 K in 9 ps and then to 100 K, and relaxed it. r²SCAN at 500 eV (PAW, Γ point, dipole correction) then relaxed it for up to 12 steps, towards 0.12 eV/Å. Atoms tagged 0 stayed where the potentials put them, and those tagged 2 moved as one body. The undoped stacks' and crystalline oxides' values were calculated beforehand in the DFT code, with the same PAW files. A threshold shift is the vacuum step of a blank, which is the same stack with a layer of HfO₂, less this stack's.", "check_against_measurements": "This method missed its check: for six elements, differences between mean shifts were 0.32 V off, where 0.25 was allowed and predicting no change gives 0.44. That supports a large change's direction, and not its size. The other quantities are unchecked. No measured shift was compared for Nb. No measured shift was compared for V.", "limits": "There is no silicon channel, gate metal or fixed charge, and the layer was put at the interface by hand. The potentials have no explicit long-range electrostatics. PET-MAD's energies favour large dipoles more than r²SCAN's do, so it probably exaggerates differences between layers. The slab's free faces can set its gap. The melt's height is fixed by an assumed volume for each oxide, which the added thickness mostly repeats.", "note": "This is one small glass. Its step scatters from glass to glass by 0.6 to 1.2 V, depending on the layer, so only the mean of many is a prediction. A state's shares are as the DFT code divides it among the atoms, and another division would give other shares.", "zero_of_the_shifts": "The blank only adds HfO₂ to HfO₂, which should shift nothing, yet its vacuum step lies 0.26 ± 0.05 V from that of the stack with no layer, for an unknown cause. So the zero of these shifts is unsure by about that much, and those from the blank were mostly more negative than the measured ones.", "threshold_shift_of_all_cells_V": {"mean": -0.271, "standard_error": 0.072, "cells": 125, "mean_from_the_stack_with_no_layer": -0.012}, "r2SCAN": {"vacuum_step_hafnia_less_silica_eV": -1.875, "slab_gap_eV": 2.364, "highest_filled_state_shares": {"Si": 0.0, "O": 0.95, "Hf": 0.05, "V": 0.01, "Nb": 0.0}, "lowest_empty_state_shares": {"Si": 0.0, "O": 0.26, "Hf": 0.04, "V": 0.7, "Nb": 0.0}, "threshold_shift_V": -0.147, "largest_force_left_eV_per_angstrom": 0.077, "dopants": {"Nb": {"effective_coordination_number": 4.4, "oxygen_bond_angstrom": 1.907, "share_of_its_oxygens_on_Si": 0.22, "share_of_its_oxygens_on_Hf": 0.44}, "V": {"effective_coordination_number": 3.89, "oxygen_bond_angstrom": 1.721, "share_of_its_oxygens_on_Si": 0.32, "share_of_its_oxygens_on_Hf": 0.44}}, "Si_O_Si_bridges": 40, "oxygens_on_one_Si": 16, "O_O_bonds": 0}, "structure_from_the_learned_potentials": {"cell_angstrom": [10.5, 10.5, 30.0], "elements": "Si O Si O Si O Si Si O O O Si O Si O O O Si O O O O Si O Si O O O O Si O O O O O O Si Si Si Si Si O O O O O Si O O O O O O O O O Si O O O Si Si O O O Si O Si O O Si Si O O Hf Hf O O Hf O Hf O O O O Hf Hf O Hf O Hf O O Hf O O O O O Hf O Hf O O O O Hf O O O O Hf O O Hf O O Hf Hf O O Hf O Hf Hf O Hf O O O Hf O O O Hf O O O O O O Hf Hf O O O O O V O O V V O O O V O O O Nb O O O O O V V Nb O O O", "tags": "0101000011111101111111011001100100101110100001111000001000010100110100101212211221211221122211122111212111112212111122111222121212212212221212221111111111111111111111111111", "positions_angstrom": [[3.743, 9.258, 7.356], [4.16, 4.119, 10.764], [0.996, 9.025, 6.515], [5.002, 1.692, 11.155], [5.669, 6.847, 7.522], [3.729, 0.395, 7.57], [1.188, 6.043, 6.195], [9.689, 3.949, 5.964], [7.252, 1.107, 15.428], [3.07, 6.359, 11.353], [7.088, 2.419, 12.858], [8.587, 0.258, 9.087], [1.312, 8.027, 10.578], [0.143, 3.423, 11.074], [6.398, 7.084, 8.947], [8.391, 3.467, 14.837], [1.474, 2.438, 13.998], [7.91, 2.036, 14.265], [0.302, 4.513, 9.917], [8.813, 0.349, 10.676], [5.53, 5.873, 12.212], [7.962, 4.828, 12.134], [3.985, 4.706, 6.317], [0.604, 10.347, 12.187], [0.411, 1.402, 20.266], [5.349, 4.508, 5.391], [6.988, 3.467, 7.224], [9.137, 2.869, 11.149], [2.924, 0.904, 12.326], [10.188, 5.199, 8.63], [9.614, 4.097, 7.591], [1.118, 2.178, 10.882], [8.946, 6.193, 8.914], [3.477, 3.138, 6.555], [0.614, 4.254, 12.379], [4.702, 2.614, 8.637], [4.044, 5.225, 11.944], [7.13, 6.234, 12.26], [5.113, 2.956, 10.168], [4.295, 1.884, 7.252], [7.664, 3.328, 11.621], [2.595, 9.152, 6.207], [4.532, 5.652, 7.567], [8.241, 4.316, 5.258], [0.747, 9.041, 8.125], [1.068, 7.006, 13.064], [2.106, 7.514, 11.908], [8.331, 9.03, 8.971], [7.644, 6.599, 13.749], [8.18, 1.117, 6.22], [0.695, 7.567, 5.848], [9.844, 1.242, 8.23], [0.072, 10.287, 6.026], [0.232, 5.026, 5.378], [1.977, 10.485, 9.98], [2.716, 5.594, 5.792], [6.854, 4.629, 6.073], [5.634, 1.477, 6.44], [7.288, 1.22, 8.631], [6.661, 3.426, 10.36], [9.772, 1.103, 6.578], [1.677, 0.748, 11.358], [5.046, 8.304, 7.02], [3.22, 8.6, 8.749], [7.69, 7.23, 11.077], [7.923, 7.433, 9.458], [6.85, 6.189, 6.583], [1.782, 9.007, 9.382], [0.929, 5.877, 7.806], [10.278, 2.436, 5.78], [4.491, 1.195, 12.596], [7.044, 1.832, 7.135], [9.36, 8.471, 21.034], [2.98, 3.219, 22.729], [5.04, 1.518, 19.121], [1.731, 6.711, 24.315], [5.834, 4.965, 24.739], [9.15, 1.193, 13.601], [2.689, 10.003, 20.605], [0.584, 4.962, 24.742], [1.731, 3.213, 24.315], [4.16, 1.671, 21.034], [8.229, 3.212, 22.729], [4.88, 5.005, 17.193], [0.766, 0.019, 19.524], [9.643, 8.461, 23.211], [6.981, 3.214, 24.316], [8.932, 7.117, 18.782], [2.698, 3.197, 20.696], [0.586, 8.462, 24.735], [4.393, 8.465, 23.211], [5.508, 10.215, 22.926], [4.106, 4.936, 21.074], [5.203, 4.937, 19.209], [6.272, 3.241, 19.089], [0.586, 1.464, 24.738], [8.228, 6.716, 22.728], [9.441, 1.455, 20.959], [1.499, 4.932, 20.724], [7.709, 10.414, 16.984], [3.027, 4.967, 24.687], [7.843, 6.856, 20.655], [0.257, 6.71, 22.926], [0.551, 5.288, 18.298], [6.441, 6.655, 18.747], [3.898, 8.387, 21.114], [7.725, 10.196, 20.532], [3.404, 6.161, 18.892], [0.259, 3.214, 22.925], [2.977, 10.213, 22.727], [9.057, 3.552, 19.119], [9.644, 4.961, 23.212], [9.431, 5.192, 20.969], [6.792, 1.442, 20.79], [8.773, 5.4, 14.842], [1.658, 1.391, 21.3], [8.278, 1.467, 24.687], [1.73, 10.212, 24.312], [10.351, 8.674, 19.197], [8.818, 9.95, 18.819], [6.533, 0.287, 18.527], [9.644, 1.464, 23.211], [5.835, 1.463, 24.741], [6.979, 6.714, 24.314], [7.7, 3.252, 20.569], [3.028, 8.464, 24.686], [2.759, 6.676, 20.668], [3.028, 1.465, 24.68], [1.517, 8.21, 20.248], [8.275, 4.965, 24.684], [4.393, 4.965, 23.212], [3.649, 3.39, 18.941], [8.279, 8.464, 24.687], [8.228, 10.215, 22.73], [3.0, 5.047, 17.166], [5.507, 3.214, 22.927], [2.978, 6.714, 22.728], [5.836, 8.466, 24.738], [0.862, 8.777, 17.431], [0.255, 10.212, 22.925], [6.772, 8.505, 20.742], [4.396, 1.464, 23.21], [6.982, 10.214, 24.316], [5.507, 6.716, 22.924], [4.594, 1.686, 17.0], [6.796, 5.094, 20.73], [7.347, 8.458, 16.749], [1.022, 9.139, 14.839], [10.485, 4.475, 19.597], [9.656, 0.118, 16.38], [3.629, 10.258, 15.048], [9.374, 10.485, 12.342], [7.619, 6.984, 17.571], [7.764, 5.634, 16.591], [2.719, 3.507, 15.899], [5.283, 10.293, 12.897], [4.225, 9.202, 13.825], [9.76, 7.071, 15.65], [0.402, 5.037, 14.779], [1.804, 0.867, 16.476], [0.942, 7.189, 14.959], [5.026, 8.006, 14.482], [8.823, 9.115, 12.877], [0.88, 2.794, 19.516], [2.352, 6.545, 15.968], [3.215, 4.607, 13.238], [1.586, 4.021, 13.817], [0.749, 10.056, 16.283], [3.469, 1.713, 15.624], [4.478, 2.062, 13.987], [3.001, 8.634, 12.641], [3.674, 0.037, 19.08]]}, "structure_after_r2SCAN": {"cell_angstrom": [10.5, 10.5, 30.0], "elements": "Si O Si O Si O Si Si O O O Si O Si O O O Si O O O O Si O Si O O O O Si O O O O O O Si Si Si Si Si O O O O O Si O O O O O O O O O Si O O O Si Si O O O Si O Si O O Si Si O O Hf Hf O O Hf O Hf O O O O Hf Hf O Hf O Hf O O Hf O O O O O Hf O Hf O O O O Hf O O O O Hf O O Hf O O Hf Hf O O Hf O Hf Hf O Hf O O O Hf O O O Hf O O O O O O Hf Hf O O O O O V O O V V O O O V O O O Nb O O O O O V V Nb O O O", "tags": "0101000011111101111111011001100100101110100001111000001000010100110100101212211221211221122211122111212111112212111122111222121212212212221212221111111111111111111111111111", "positions_angstrom": [[3.743, 9.258, 7.356], [4.387, 4.249, 10.725], [0.996, 9.025, 6.515], [5.088, 1.755, 11.092], [5.669, 6.847, 7.522], [3.729, 0.395, 7.57], [1.188, 6.043, 6.195], [9.689, 3.949, 5.964], [7.236, 1.577, 15.298], [3.262, 6.545, 11.229], [7.173, 2.791, 12.762], [8.585, 0.261, 9.048], [1.441, 8.241, 10.651], [0.274, 3.554, 11.13], [6.398, 7.084, 8.947], [8.672, 3.727, 14.697], [1.772, 2.632, 13.961], [8.014, 2.372, 14.12], [0.357, 4.61, 9.938], [8.747, 0.338, 10.648], [5.696, 6.041, 12.193], [8.094, 5.032, 11.609], [3.985, 4.706, 6.317], [0.623, 10.568, 12.068], [0.488, 2.123, 19.988], [5.349, 4.508, 5.391], [6.988, 3.467, 7.224], [9.301, 2.884, 11.149], [3.032, 0.82, 12.227], [10.188, 5.199, 8.63], [9.614, 4.097, 7.591], [1.366, 2.4, 10.913], [8.946, 6.193, 8.914], [3.477, 3.138, 6.555], [0.655, 4.385, 12.463], [4.702, 2.614, 8.637], [4.232, 5.406, 11.843], [7.312, 6.353, 12.107], [5.231, 3.012, 10.105], [4.295, 1.884, 7.252], [7.812, 3.473, 11.418], [2.595, 9.152, 6.207], [4.532, 5.652, 7.567], [8.241, 4.316, 5.258], [0.747, 9.041, 8.125], [1.122, 7.105, 12.929], [2.277, 7.629, 11.897], [8.354, 9.059, 8.844], [7.937, 6.56, 13.583], [8.18, 1.117, 6.22], [0.695, 7.567, 5.848], [9.844, 1.242, 8.23], [0.072, 10.287, 6.026], [0.232, 5.026, 5.378], [1.972, 10.647, 9.847], [2.716, 5.594, 5.792], [6.854, 4.629, 6.073], [5.634, 1.477, 6.44], [7.288, 1.22, 8.631], [6.808, 3.369, 10.164], [9.772, 1.103, 6.578], [1.764, 0.886, 11.263], [5.046, 8.304, 7.02], [3.22, 8.6, 8.749], [7.762, 7.484, 11.014], [7.948, 7.486, 9.386], [6.85, 6.189, 6.583], [1.811, 9.118, 9.356], [0.929, 5.877, 7.806], [10.278, 2.436, 5.78], [4.56, 1.264, 12.511], [7.044, 1.832, 7.135], [9.413, 9.203, 20.786], [3.04, 3.958, 22.46], [5.143, 2.166, 18.882], [1.792, 7.45, 24.046], [5.895, 5.705, 24.47], [9.127, 1.352, 13.498], [2.726, 10.701, 20.357], [0.645, 5.701, 24.472], [1.792, 3.952, 24.046], [4.245, 2.439, 20.763], [8.29, 3.952, 22.46], [5.06, 5.643, 16.931], [0.823, 0.716, 19.272], [9.704, 9.2, 22.942], [7.042, 3.953, 24.046], [9.037, 7.781, 18.565], [2.769, 3.919, 20.419], [0.647, 9.201, 24.466], [4.454, 9.204, 22.942], [5.569, 10.954, 22.656], [4.183, 5.655, 20.806], [5.318, 5.64, 18.964], [6.334, 3.914, 18.851], [0.647, 2.203, 24.469], [8.289, 7.456, 22.459], [9.523, 2.192, 20.691], [1.575, 5.653, 20.446], [7.769, 10.923, 16.818], [3.088, 5.706, 24.418], [7.909, 7.551, 20.408], [0.318, 7.449, 22.656], [0.567, 6.007, 18.047], [6.55, 7.344, 18.497], [3.964, 9.112, 20.841], [7.783, 10.872, 20.292], [3.516, 6.83, 18.604], [0.32, 3.953, 22.656], [3.038, 10.952, 22.458], [9.116, 4.269, 18.862], [9.704, 5.701, 22.943], [9.506, 5.919, 20.724], [6.87, 2.13, 20.535], [9.061, 5.64, 14.876], [1.724, 2.118, 21.034], [8.339, 2.206, 24.418], [1.791, 10.951, 24.043], [10.424, 9.358, 18.979], [8.901, 10.639, 18.589], [6.565, 0.822, 18.349], [9.705, 2.203, 22.942], [5.896, 2.203, 24.471], [7.04, 7.454, 24.045], [7.778, 3.938, 20.314], [3.089, 9.203, 24.416], [2.866, 7.382, 20.371], [3.088, 2.204, 24.411], [1.579, 8.896, 20.014], [8.336, 5.704, 24.414], [4.454, 5.704, 22.943], [3.695, 4.126, 18.642], [8.34, 9.203, 24.418], [8.288, 10.954, 22.46], [3.197, 5.57, 16.915], [5.568, 3.953, 22.657], [3.039, 7.453, 22.459], [5.897, 9.206, 24.469], [0.921, 9.324, 17.213], [0.316, 10.952, 22.656], [6.831, 9.188, 20.507], [4.456, 2.203, 22.94], [7.042, 10.953, 24.047], [5.568, 7.455, 22.655], [4.683, 2.264, 16.796], [6.874, 5.788, 20.485], [7.561, 8.97, 16.456], [1.08, 9.598, 14.616], [10.548, 5.195, 19.346], [9.726, 0.644, 16.148], [3.776, 10.581, 15.058], [9.401, 10.605, 12.292], [7.774, 7.523, 17.336], [7.963, 6.057, 16.541], [2.899, 4.005, 15.642], [5.394, 10.418, 12.92], [4.379, 9.391, 13.96], [9.954, 7.447, 15.501], [0.65, 5.3, 14.824], [1.893, 1.339, 16.311], [1.092, 7.652, 14.75], [5.306, 8.355, 14.713], [8.98, 9.222, 12.915], [0.953, 3.508, 19.229], [2.528, 7.098, 15.75], [3.336, 4.85, 13.118], [1.787, 4.258, 13.837], [0.803, 10.559, 16.036], [3.534, 2.104, 15.436], [4.543, 2.277, 13.792], [3.154, 8.57, 12.891], [3.719, 0.741, 18.854]]}, "run_times": ["melt and quench of 2 cells with the learned potential PET-MAD, 64 runs (172 atoms): 3,737 to 7,446 s each on 4 vCPUs (AMD EPYC, Intel Xeon).", "r²SCAN relaxation, 128 runs (172 atoms): 113 to 1,363 s each on 16 vCPUs (AMD EPYC, Intel Xeon).", "HSE06 single point, 4 runs (172 atoms): 660 to 1,230 s each on 16 vCPUs (AMD EPYC, Intel Xeon)."]}